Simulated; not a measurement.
{"formula": "ZnBeTe2", "space_group": "R3m", "property": "band gap under pressure", "method": {"name": "r²SCAN+rVV10, from cells of slightly less and more volume with the shape and atoms relaxed, at 0 K", "program": "dft", "known_error": "In our tests of r²SCAN on nine mostly stiff crystals without moments, the gap's dE/d ln V was on average 1.0 eV from the measured one and its dE/dP 7 meV per GPa, though a soft crystal's error per GPa can be many times that."}, "notes": ["The slopes leave out spin–orbit coupling, which can change them.", "The remaining notes are on the crystal's structure and ground state.", "The gap in r²SCAN+rVV10 is typically 20 to 30% too narrow, by our tests.", "With spin–orbit coupling a gap in r²SCAN+rVV10 is usually too narrow, so it needn't be nearer the real one than the gap without."], "caution": "Some of these results are doubtful; see the notes after them.", "values": {"gap_slope_with_pressure_meV_per_GPa": null, "gap_slope_with_log_volume_eV": null, "least_direct_gap_slope_with_log_volume_eV": -3.2, "hydrostatic_bulk_modulus_GPa": 55.9}, "structure": {"cell": {"a": 4.146, "c": 20.369}, "sites": [["Zn", "3a", 0, 0, 0], ["Be", "3a", 0, 0, 0.4988], ["Te", "3a", 0, 0, 0.1286], ["Te", "3a", 0, 0, 0.6184]], "relaxed_in": "r²SCAN+rVV10", "starting_structure": "a calculated one from the Alexandria database"}, "ground_state": {"method": "r²SCAN+rVV10", "program": "dft", "energy_above_hull_meV_per_atom": 28, "band_gap_eV": 2.14, "band_gap_with_spin_orbit_eV": 1.85, "magnetic_order": "none"}, "notes_on_the_results": {"notes": ["With 2% less and more volume (steps of 0.02 in ln V), and the shape and atoms relaxed, the pressure changes by +1.16 and −1.07 GPa, which is a bulk modulus of 55.9 GPa. Each 1% of volume changes a by 0.35% and c by 0.30%.", "The r²SCAN+rVV10 gap changes by −39 meV when squeezed and by +30 meV when stretched. Those make no single slope. The squeezed side alone gives a dE/d ln V of 1.95 eV and the stretched side 1.52, and neither counts as a result.", "The least direct gap changes by +61 meV when squeezed and by −67 meV when stretched, so its dE/d ln V is −3.20 eV and its dE/dP is 57.3 meV per GPa."]}, "run_times": {"this_property": ["r²SCAN+rVV10 relaxation in a fixed cell, 5 runs (4 atoms, 392 k-points): from 10 s (1 step) to 20 s (4 steps) on 4 vCPUs, summing to 68 s.", "r²SCAN+rVV10 single point with band energies, 3 runs (4 atoms, 108 k-points, bands at 39 k-points): 7 to 8 s each on 4 vCPUs (AMD EPYC), summing to 23 s.", "Together these used 6.1 vCPU-minutes."]}}